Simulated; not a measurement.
{"formula": "RbCrSnTe3", "space_group": "P2_1/m", "property": "orbital make-up of the electronic states", "method": {"name": "r²SCAN+rVV10, with Löwdin's projections of the states", "program": "our DFT code", "known_error": "In our tests on 61 crystals, our DFT code and VASP agreed within 0.05 eV on a centre and 1 point on a share nine times in ten, but another choice of orbitals often changes a share by 10 to 60% of itself, and typically moves a centre by 0.1 eV, or by 0.3 for an early metal's d and 0.7 for a metal's p."}, "notes": ["Our DFT code projects the states on free atoms' orbitals, made orthogonal by Löwdin's method, and our own script averages over energy, so counts and shares are approximate.", "A shell's centre is the mean energy of the middle 80% of its filled states, over all its element's atoms, and its marks are the means around their 10% and 90% points. Its count includes its share of the bonds, so a formally empty shell has one too.", "Energies are from the valence-band top, and states are counted down to −17 eV. A shell may have gaps between its marks, so its centre is a mean and needn't be a level. Weight in a distant band can pull a mark far out, and the centre too.", "The shares of the highest filled and the lowest empty state are means over any states that are degenerate with them. Those within 0.3 eV can differ, since a flatter band nearby can outweigh that state.", "The rest of the states lies in shells that aren't named, such as most elements' outer s, or in no orbital, as between the atoms. Most metals' empty p shells aren't projected on, so their neighbours' counts and shares take in part of that weight.", "These states are calculated without spin–orbit coupling, which would split Rb 4p, Sn 5p and Te 5p.", "The remaining notes are on the crystal's structure and ground state.", "r²SCAN+rVV10 can choose the wrong magnetic order, or give one to a crystal that really has none."], "caution": "The crystal's structure or ground state is in some doubt; see the notes after the results.", "values": {"filled_shells": {"Rb 4p": {"electrons_per_atom": 6.0, "centre_eV": -12.3, "lower_mark_eV": -12.5, "upper_mark_eV": -12.0}, "Cr 3d": {"electrons_per_atom": 4.8, "centre_eV": -2.44, "lower_mark_eV": -4.0, "upper_mark_eV": -1.5}, "Sn 5s": {"electrons_per_atom": 1.6, "centre_eV": -7.02, "lower_mark_eV": -11.1, "upper_mark_eV": -1.6}, "Sn 5p": {"electrons_per_atom": 2.3, "centre_eV": null, "lower_mark_eV": null, "upper_mark_eV": -1.4}, "Te 5s": {"electrons_per_atom": 1.8, "centre_eV": -11.33, "lower_mark_eV": -12.3, "upper_mark_eV": -8.4}, "Te 5p": {"electrons_per_atom": 4.6, "centre_eV": -2.78, "lower_mark_eV": -4.8, "upper_mark_eV": -1.2}}, "shares_within_0.3_eV_of_the_valence_band_top_percent": {"Te 5p": 59, "Sn 5s": 18, "Sn 5p": 11, "Cr 3d": 6, "Te 5s": 1, "the rest": 5}, "shares_within_0.3_eV_of_the_conduction_band_bottom_percent": {"Te 5p": 39, "Cr 3d": 39, "Sn 5p": 7, "Te 5s": 4, "Sn 5s": 2, "the rest": 9}, "shares_of_the_highest_filled_state_percent": {"Te 5p": 61, "Sn 5s": 18, "Sn 5p": 9, "Cr 3d": 5, "Te 5s": 1, "the rest": 5}, "shares_of_the_lowest_empty_state_percent": {"Cr 3d": 43, "Te 5p": 35, "Sn 5p": 6, "Te 5s": 3, "Sn 5s": 3, "the rest": 10}, "other_spins_edge_below_the_valence_band_top_eV": 0.08, "other_spins_edge_above_the_conduction_band_bottom_eV": 0.85, "top_and_bottom_have_opposite_spins": false}, "structure": {"cell": {"a": 9.271, "b": 4.195, "c": 11, "beta": 109.82}, "sites": [["Rb", "2e", 0.2078, 0.25, 0.2483], ["Cr", "2e", 0.6314, 0.25, 0.1539], ["Sn", "2e", 0.1306, 0.25, 0.5508], ["Te", "2e", 0.1514, 0.25, 0.813], ["Te", "2e", 0.5764, 0.25, 0.8956], ["Te", "2e", 0.6404, 0.25, 0.4168]], "relaxed_in": "r²SCAN+rVV10", "starting_structure": "a calculated one from the Alexandria database"}, "ground_state": {"method": "r²SCAN+rVV10", "program": "our DFT code", "energy_above_hull_meV_per_atom": 22, "magnetic_order": "ferromagnetic", "kind_of_order_is_decided_in_this_method": false}, "notes_on_the_results": {"notes": ["Part of Sn 5p lies far down, among the s bands, which pull its lower mark down to −10.7 eV, and can pull its centre too, which comes out at −4.07 eV, so neither is given as a value.", "The highest energy at which Rb 4p holds most of the states is −12.02 eV, with no empty range between that and the next filled states.", "The remaining notes are on the crystal's structure and ground state.", "The magnetic order is undecided, since the lowest states are too close to rank with confidence.", "The gap depends on the order: in r²SCAN+rVV10 and on the same k-points, another state, with opposed spins and no net moment, has a gap that is 0.11 eV wider.", "Calculated moments can open a gap as narrow as this crystal's in one that is really a metal, as r²SCAN's do in TaSe₂, though a real gap may also be wider."]}, "run_times": {"this_property": ["Our DFT code, r²SCAN+rVV10 single point with density of states (12 atoms, 84 k-points, 546-point k-mesh for the density of states, spin-polarised): 74 s on 16 vCPUs (AMD EPYC)."]}}